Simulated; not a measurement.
{"formula": "MgSnN2", "space_group": "Pna2_1", "property": "point defect", "of": {"defect": "N vacancy", "site": ["N", "4a", 0.0852, 0.1276, 0.3843]}, "method": {"name": "r²SCAN supercell at one k-point, searched from several starting structures in PBEsol, corrected for its size, and set against HSE06's band edges", "program": "VASP 6.6.1, with our DFT code for the band edges and the permittivity, and pydefect 0.10.1 for the correction", "known_error": "Seven anion vacancies' levels were 0.6 eV from measured ones on average; formation energies were 0.5 eV off for Schottky and Frenkel pairs, nearly all in halides, and a like calculation of neutral oxygen vacancies was 0.8 eV off."}, "notes": ["The remaining notes are on the crystal's structure and ground state.", "The gap in r²SCAN is typically 20 to 30% too narrow, by our tests."], "caution": "Some of these results are doubtful; see the notes after them.", "values": {"host_band_gap_eV": 2.27, "stable_charges": [2, 1, 0], "transition_levels": [{"charges": "+2/+1", "above_valence_band_eV": 0.2, "below_conduction_band_eV": 2.08}, {"charges": "+1/0", "above_valence_band_eV": 2.19, "below_conduction_band_eV": 0.08}], "formation_energy_with_fermi_level_at_valence_band_top_eV": {"+3": -0.57, "+2": -0.58, "+1": -0.38, "0": 1.8, "-1": 4.47}, "formation_energy_with_fermi_level_in_mid_gap_eV": 0.75, "growth_for_these_energies": {"chemical_potentials_from_elements_at_0_K_eV": {"N": -0.35}, "in_equilibrium_with": ["elemental Sn", "solid Mg₃N₂ from the Materials Project"]}, "unpaired_electrons": {"+2": 1, "+1": 0, "0": 1}, "capture_of_a_carrier": {"charge_before": 2, "captures": "electron", "zero_phonon_line_eV": 2.08, "relaxation_energy_eV": 0.56, "mean_phonon_energy_meV": 41, "huang_rhys_factor": 13.8, "classical_barrier_to_nonradiative_capture_eV": 1.02, "emission_peak_if_radiative_eV": 1.51, "emission_width_at_300_K_eV": 0.44}}, "structure": {"cell": {"a": 5.913, "b": 6.878, "c": 5.477}, "sites": [["Mg", "4a", 0.0831, 0.1246, 0], ["Sn", "4a", 0.0834, 0.6257, 0.0029], ["N", "4a", 0.0788, 0.6221, 0.382], ["N", "4a", 0.0852, 0.1276, 0.3843]], "relaxed_in": "r²SCAN", "starting_structure": "a calculated one from the Materials Project"}, "ground_state": {"method": "r²SCAN", "program": "our DFT code", "energy_above_hull_meV_per_atom": 0, "magnetic_order": "none"}, "notes_on_the_results": {"notes": ["Charges from +3 to −1 were calculated, in a supercell of 64 atoms whose images lie 10.6 Å apart. There, at one mean-value k-point, away from Γ, VASP relaxed 14 defect structures with PBEsol, and then, with r²SCAN, the best at each charge that the defect held. A relaxation stops, often at its first step in the second functional, once it is predicted to gain under 4 meV more in the first or 8 meV in the second, and that gain is counted. One that runs out of steps may have up to 50 meV left. The size correction (after Kumagai and Oba) uses a static permittivity of 8.8 to 10.4 by axis. Of two sites it is on the one that is lowest at a charge of +3, by 0.10 eV in PBEsol. Its other charges were started only there, and on another site its levels may differ.", "Aligned by the mean electrostatic potential, HSE06's valence-band top lies 0.54 eV below r²SCAN's, and its conduction-band bottom 0.13 eV above r²SCAN's, whose gap is 1.59 eV with the supercell's settings. These values leave out spin–orbit coupling, which hardly changes the ground state's gap. Unless it is said below, a deep level stays put while those edges move, so its depth changes by that edge's shift.", "No negative state was found to be stable in the gap (though the crossing (0/−1) lies only 0.39 eV inside the conduction band).", "At a charge of +2, with one unpaired electron and 77% of the atoms' spin on two Sn and six N, its 2 nearest Sn (at first 2.07 Å away) move about 0.1 Å outwards, and its 2 nearest Mg (at first 2.10 Å away) move about 0.35 Å outwards. At a charge of +1, its 2 nearest Sn (at first 2.07 Å away) move about 0.1 Å inwards, and its 2 nearest Mg (at first 2.10 Å away) move about 0.3 Å outwards. At a charge of 0, with one unpaired electron and 66% of the atoms' spin on two Sn and two N, its 2 nearest Sn (at first 2.07 Å away) move about 0.1 Å inwards, and its 2 nearest Mg (at first 2.10 Å away) move about 0.2 Å outwards.", "By these energies the crystal can't form from N₂ at 1000 K and 1 bar (−1.03 eV for N), so the growth that needs the least of that gas is taken, whether or not it is the best.", "At a charge of +2 the defect can capture an electron from the conduction-band bottom, which frees 2.08 eV. The atoms then move, by 3.2 amu^½ Å in mass-weighted distance, and give 0.56 eV to phonons, so the emission peaks at 1.51 eV. Of that relaxation, 0.13 eV is the correction for the cell's size, mostly for the ions' polarisation beyond it. The motion and its forces are only those within the cell. By the forces that set off that motion, the phonons' mean energy is 41 meV, and so the Huang–Rhys factor is 14. That makes the band 0.36 eV wide at half its height in the cold, and 0.44 eV at 300 K. The two states' parabolas cross 1.0 eV up, which is the classical barrier to capture without light. Any error in HSE06's gap passes into these energies. Stiff modes rule the phonons' mean energy, so the Huang–Rhys factor is a lower bound. In our tests in GaN, this method's emission peaks were 0.15 to 0.9 eV too low.", "That near the valence-band top, and at so high a charge, (+2/+1) may not lie in the gap at all, given the error of the correction for the cell's size.", "With the Fermi level less than 0.38 eV above the valence-band top its energy is below zero, so it would form until it had pushed the Fermi level back.", "At a charge of +3, where it isn't stable, the last carriers may be the band's own, which only so small a cell holds near the defect. The level (+2/+1) lies inside r²SCAN's own valence band, and would leave the gap if it moved with that edge to HSE06's."]}, "run_times": {"this_property": ["Our DFT code, r²SCAN single point (16 atoms, 48 k-points): 25 s on 4 vCPUs (AMD EPYC 7R43).", "Our DFT code, HSE06 single point (16 atoms, 54 k-points): 64 s on 16 vCPUs (Intel Xeon).", "Our DFT code, r²SCAN single point with band energies (16 atoms, 108 k-points, bands at 4 k-points): 27 s on 4 vCPUs (Intel Xeon Platinum 8488C).", "Our DFT code, r²SCAN DFPT Γ-point phonons, permittivity and Born charges with their ground state (16 atoms, 72 k-points, 294-point k-mesh for the density and further k-points of its own for the field's response): 64 s on 16 vCPUs (AMD EPYC).", "pydefect, finite-size charge corrections, 17 runs: 1 to 3 s each on 4 vCPUs (AMD EPYC), summing to 39 s.", "Its runs, timed or not, include those on the perfect crystal, and any on an element, but not those behind its hull of competing phases."]}}